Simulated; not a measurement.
{"material": "amorphous Si₆₈Ge₂₀B₁₂ oxide", "family": "silicate glasses and oxynitrides", "design": {"base": "Si", "second": "Ge", "second_percent": 20, "third": "B", "third_percent": 12, "fourth": null, "fourth_percent": 0, "nitrogen": 0}, "nominal_atomic_percent": {"B": 4.08, "Ge": 6.8, "O": 65.99, "Si": 23.13}, "method": "One cell of this glass, which learned potentials quenched from the melt and DFT then relaxed. One cell's values scatter about the glass's. Springs kept the hot anions from pairing. So fast a quench leaves more disorder than a real glass has, and the composition may really crystallise or unmix. VASP then calculated the cells in r²SCAN+rVV10 at one k-point, without spin. A cell counts as relaxed if no force is over 0.15 eV/Å. A learned potential proposes how the ions follow a strain or a field, and directions in which it slides are pinned. That can leave one cell's modulus a fifth too high. The moduli are Voigt's averages, an upper bound. Neighbours are counted within 1.32 times the cation's usual distance to its three nearest anions, and their means are over the cations. The mean bond length averages each kind of bond's median. The formation energy is from the elements' crystals and molecules, whose runs had their own cutoff and k-meshes, with no correction. The electrons' responses are plain r²SCAN's. The spectrum is of independent electrons on a finer mesh, with the empty bands raised by HSE06's shift. Tauc's line is fitted where α is 30,000 to 100,000 per cm, and no gap is given where it ends well below the cells' lowest transitions. The index is at 633 nm, from ε∞ in a finite field, with that spectrum's dispersion.", "check_against_measurements": {"summary": "Against measurements on dense films and bulk glasses of oxides and oxynitrides, this method's mean error, and its root-mean-square error in a change, were: density 1% low and 5% (45 cases); Young's modulus 18% low and 21% (29 cases); index 1% high and 3% (34 cases); dielectric constant κ 3% low and 37% (76 cases); Tauc gap 13% low and 23% (31 cases, and 1 with no value). Over amorphous materials of all sorts, they were 1% high and 2% for 50 bond lengths, and 1% high and 13% for 53 coordination numbers. No formation energy or thermal conductivity was compared.", "properties": {"density": {"bar": "met", "least_change_taken_as_resolved": "12%"}, "Young's modulus": {"bar": "missed, with an error in a change of 21% (23% among films), against a bar of 11% and 64% for predicting no change", "least_change_taken_as_resolved": "26%"}, "refractive index": {"bar": "missed, with an error in a change of 4.1% among films, against a bar of 3.5% and 19% for predicting no change", "least_change_taken_as_resolved": "7%"}, "dielectric constant κ": {"bar": "missed, with an error in a change of 37% (45% among films), against a bar of 15% and 90% for predicting no change", "least_change_taken_as_resolved": "45%"}, "Tauc gap": {"bar": "missed, with an error in a change of 23%, against a bar of 9% and 39% for predicting no change", "least_change_taken_as_resolved": "26%"}, "mean bond length": {"bar": "missed, with an error in a change of 2.7% among films, against a bar of 2% and 22% for predicting no change", "least_change_taken_as_resolved": "4%"}, "mean coordination number": {"bar": "missed, with an error in a change of 13% (15% among films), against a bar of 10% and 69% for predicting no change", "least_change_taken_as_resolved": "17%"}}}, "atoms_in_the_cell": {"B": 4, "Ge": 7, "O": 66, "Si": 23}, "density_g_per_cm3": 2.372, "youngs_modulus_gpa": 47.859, "mean_coordination": 3.882, "mean_bond_length_angstrom": 1.627, "formation_energy_ev_per_atom": -2.638, "bulk_modulus_gpa": 24.901, "shear_modulus_gpa": 20.285, "failures": [], "structure_from_the_learned_potential": {"cubic_cell_side_angstrom": 11.657, "positions_angstrom": {"B": [[7.499, 11.232, 10.893], [3.676, 4.223, 4.594], [9.7, 5.751, 7.324], [10.721, 10.079, 4.498]], "Ge": [[2.073, 7.723, 0.132], [9.993, 3.635, 5.4], [8.067, 7.85, 5.954], [0.071, 1.906, 7.341], [9.163, 1.967, 11.359], [2.038, 4.172, 2.606], [3.308, 7.593, 5.365]], "O": [[10.445, 8.762, 4.298], [1.793, 4.302, 0.87], [8.058, 10.137, 11.526], [3.93, 0.482, 2.392], [0.22, 9.11, 7.642], [1.345, 9.206, 11.298], [9.012, 6.92, 7.105], [3.403, 4.908, 3.431], [9.182, 3.449, 10.447], [5.051, 10.083, 6.071], [6.514, 7.919, 6.783], [9.61, 10.414, 8.004], [11.157, 2.358, 5.735], [0.114, 0.22, 7.762], [3.712, 6.264, 6.378], [2.323, 2.493, 2.914], [5.514, 8.56, 10.824], [8.437, 0.458, 6.424], [2.945, 7.916, 1.631], [2.827, 4.602, 8.135], [2.148, 7.503, 4.067], [8.612, 2.23, 1.348], [10.792, 2.8, 8.494], [1.156, 9.549, 2.565], [9.147, 8.756, 1.949], [8.212, 7.433, 4.248], [9.891, 4.029, 3.701], [1.091, 11.545, 10.568], [5.334, 10.253, 1.189], [6.27, 1.553, 5.65], [11.652, 4.468, 10.408], [4.294, 2.612, 7.08], [1.731, 2.341, 7.468], [3.25, 7.466, 10.557], [2.072, 7.181, 8.215], [3.789, 1.272, 4.867], [10.851, 4.68, 1.225], [8.432, 3.048, 5.919], [0.711, 0.299, 1.468], [2.678, 3.96, 5.527], [10.882, 10.934, 3.438], [6.929, 10.34, 7.865], [8.158, 0.744, 10.616], [8.27, 1.422, 3.902], [4.867, 8.006, 4.616], [5.84, 10.594, 3.667], [10.305, 5.115, 6.263], [4.909, 3.646, 4.74], [6.446, 0.909, 2.043], [8.392, 9.572, 5.848], [10.584, 10.471, 0.337], [0.65, 4.886, 3.379], [8.739, 11.337, 2.034], [1.682, 0.183, 3.85], [4.636, 6.416, 8.871], [2.567, 8.87, 6.352], [2.283, 9.828, 8.857], [10.266, 6.561, 2.9], [9.829, 5.278, 8.612], [4.735, 8.895, 8.455], [0.775, 6.578, 0.155], [10.814, 1.414, 11.324], [3.64, 10.543, 10.896], [6.181, 11.155, 10.54], [3.44, 9.769, 3.681], [10.965, 10.596, 5.713]], "Si": [[8.03, 1.081, 2.347], [0.444, 4.988, 0.216], [2.44, 8.679, 2.972], [9.489, 7.905, 3.306], [10.792, 5.046, 2.813], [10.383, 4.008, 9.483], [5.167, 10.109, 11.252], [2.939, 1.132, 3.498], [4.587, 7.825, 9.709], [7.857, 1.606, 5.452], [5.364, 11.398, 2.317], [8.307, 10.644, 7.067], [4.85, 9.644, 4.514], [1.796, 8.736, 7.772], [5.795, 9.304, 7.301], [4.851, 2.252, 5.599], [2.86, 3.384, 7.064], [11.081, 10.484, 7.31], [2.12, 10.306, 10.388], [0.701, 11.091, 2.819], [11.602, 0.063, 0.06], [3.307, 6.124, 7.956], [9.167, 10.128, 1.063]]}}, "structure_relaxed_by_dft": {"cubic_cell_side_angstrom": 11.641, "positions_angstrom": {"B": [[7.491, 11.224, 10.862], [3.675, 4.214, 4.595], [9.699, 5.752, 7.3], [10.693, 10.062, 4.503]], "Ge": [[2.062, 7.718, 0.13], [9.991, 3.631, 5.389], [8.045, 7.847, 5.934], [0.069, 1.886, 7.333], [9.148, 1.984, 11.343], [2.034, 4.17, 2.608], [3.307, 7.568, 5.355]], "O": [[10.415, 8.746, 4.292], [1.797, 4.301, 0.868], [8.049, 10.12, 11.484], [3.918, 0.479, 2.39], [0.218, 9.077, 7.642], [1.334, 9.2, 11.272], [9.001, 6.917, 7.076], [3.397, 4.906, 3.435], [9.161, 3.459, 10.418], [5.033, 10.084, 6.068], [6.499, 7.919, 6.774], [9.589, 10.376, 8.009], [11.149, 2.344, 5.723], [0.104, 0.205, 7.774], [3.725, 6.242, 6.371], [2.308, 2.49, 2.923], [5.517, 8.548, 10.808], [8.448, 0.467, 6.435], [2.938, 7.92, 1.627], [2.824, 4.585, 8.135], [2.14, 7.481, 4.059], [8.607, 2.245, 1.352], [10.766, 2.791, 8.471], [1.134, 9.538, 2.573], [9.14, 8.75, 1.931], [8.173, 7.441, 4.222], [9.871, 4.01, 3.687], [1.099, 11.548, 10.554], [5.342, 10.25, 1.186], [6.276, 1.539, 5.633], [0.004, 4.455, 10.383], [4.296, 2.601, 7.078], [1.731, 2.316, 7.462], [3.246, 7.458, 10.545], [2.082, 7.163, 8.208], [3.79, 1.263, 4.862], [10.837, 4.661, 1.217], [8.427, 3.053, 5.917], [0.706, 0.303, 1.475], [2.675, 3.946, 5.531], [10.849, 10.931, 3.448], [6.916, 10.333, 7.863], [8.154, 0.755, 10.597], [8.29, 1.405, 3.906], [4.868, 7.994, 4.61], [5.831, 10.58, 3.665], [10.312, 5.117, 6.237], [4.91, 3.636, 4.743], [6.441, 0.924, 2.061], [8.371, 9.573, 5.834], [10.575, 10.466, 0.315], [0.643, 4.886, 3.38], [8.729, 11.332, 2.001], [1.673, 0.176, 3.862], [4.641, 6.399, 8.87], [2.57, 8.849, 6.342], [2.28, 9.818, 8.84], [10.239, 6.548, 2.888], [9.831, 5.279, 8.587], [4.72, 8.882, 8.444], [0.768, 6.569, 0.154], [10.801, 1.433, 11.318], [3.635, 10.519, 10.888], [6.167, 11.151, 10.516], [3.427, 9.754, 3.683], [10.946, 10.57, 5.722]], "Si": [[8.03, 1.091, 2.348], [0.444, 4.974, 0.208], [2.422, 8.669, 2.974], [9.464, 7.893, 3.289], [10.77, 5.035, 2.803], [10.371, 4.007, 9.458], [5.166, 10.098, 11.235], [2.927, 1.127, 3.5], [4.583, 7.812, 9.699], [7.864, 1.604, 5.452], [5.36, 11.393, 2.318], [8.296, 10.634, 7.065], [4.84, 9.634, 4.514], [1.797, 8.716, 7.761], [5.78, 9.303, 7.294], [4.855, 2.236, 5.598], [2.857, 3.367, 7.067], [11.061, 10.45, 7.318], [2.117, 10.302, 10.367], [0.683, 11.083, 2.829], [11.592, 0.08, 0.059], [3.316, 6.104, 7.951], [9.158, 10.115, 1.038]]}}, "run_times": ["melt and quench on the learned potential PET-MAD-S 1.6 (with VASP's single points, to correct its pressure), 6 runs (97 to 100 atoms): 5,039 to 9,096 s each on 4 vCPUs (AMD EPYC).", "r²SCAN+rVV10 relaxation in VASP, 6 runs (97 to 100 atoms): 554 to 1,550 s each on 16 vCPUs (AMD EPYC, Intel Xeon).", "r²SCAN response to a field in VASP, 4 runs (97 to 100 atoms): 1,695 to 2,457 s each on 16 vCPUs (AMD EPYC).", "r²SCAN response to a field in VASP (again, by damped steps, as the Born charges had missed their sum rule) (100 atoms): 3,336 s on 16 vCPUs (AMD EPYC).", "r²SCAN+rVV10 force constants in VASP, 4 runs (97 to 100 atoms): 1,231 to 1,546 s each on 16 vCPUs (AMD EPYC).", "r²SCAN+rVV10 elastic constants in VASP, 6 runs (97 to 100 atoms): 1,417 to 2,894 s each on 16 vCPUs (AMD EPYC, Intel Xeon).", "HSE06 levels in VASP, 4 runs (97 to 100 atoms): 197 to 243 s each on 16 vCPUs (AMD EPYC).", "r²SCAN optical spectrum in VASP, 4 runs (97 to 100 atoms): 839 to 1,154 s each on 16 vCPUs (AMD EPYC)."]}